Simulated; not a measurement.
{"formula": "BaSe3", "space_group": "P-42_1m", "property": "lattice thermal conductivity", "of": {"temperature_K": 600}, "method": {"name": "the phonons' Boltzmann equation with three-phonon, four-phonon and isotope scattering, and wave-like tunnelling between branches, on forces from r²SCAN+rVV10", "program": "The DFT code, phono3py 4.13 and FourPhonon 1.3, with our own scripts for the force constants", "known_error": "In our tests near 300 K, some in PBEsol, crystals that were too anharmonic for this method or had imaginary modes came out at 0.3 to 4 times the measured value."}, "notes": ["An element's sites are numbered in the order in which the structure lists them.", "Wavevectors q are in the reciprocal axes of the conventional cell.", "The remaining notes are on the crystal's structure and ground state.", "The gap in r²SCAN+rVV10 is typically 20 to 30% too narrow, by our tests."], "caution": "Some of these results are doubtful; see the notes after them.", "values": {"conductivity_W_per_m_K": null}, "structure": {"cell": {"a": 7.297, "c": 4.233}, "sites": [["Ba", "2a", 0, 0, 0], ["Se", "2c", 0, 0.5, 0.1713], ["Se", "4e", 0.1917, 0.6917, 0.4848]], "relaxed_in": "r²SCAN+rVV10", "starting_structure": "a measured one from the Crystallography Open Database"}, "ground_state": {"method": "r²SCAN+rVV10", "program": "dft", "energy_above_hull_meV_per_atom": 0, "magnetic_order": "none"}, "notes_on_the_results": {"notes": ["The conductivity isn't settled, since in displacements as large as thermal motion's at 600 K the cubic forces are 31.0% of the harmonic ones, and we trust force constants of the lattice at rest only up to 30%. Its phonons' widths are on average 7.0% of their frequencies. The fitted force constants give no imaginary phonon.", "The solution itself came to 0.70 W/(m K), as a mean over directions. That and the figures below may be far off, and count as no values. In our tests, crystals that were too anharmonic mostly came out at 0.4 to 0.9 times their measured conductivities, but CuI at 4 times. The force constants were fitted to the forces in 140 randomly displaced supercells, with Born charges found by perturbation theory with r²SCAN.", "By direction, the solution came to 0.72 W/(m K) in the plane of a and b, and 0.67 along c.", "The heat capacity is 1.46 MJ/(m³ K). In displacements as large as classical thermal motion's, the cubic forces are 31% of the harmonic ones. The strongest bonds set that figure, which says little of a loosely held atom. Over all the modes, most of which carry little heat, the phonons' widths are on average 7.0% of their frequencies, and would be 4.6% without four-phonon scattering. Four-phonon collisions make 12% of the scattering of those that carry the heat.", "Half of the heat is carried by phonons below 36 cm⁻¹, and nine tenths below 82, in a spectrum that reaches 254 and whose widest gap runs from 146 to 238. Half is carried by free paths of over 7.9 nm, in modes that hold 0.99% of the heat capacity. Half is carried by phonons that are faster than 1.8 km/s, and half by those that live longer than 3.5 ps. These medians follow whichever modes still carry the heat, so more scattering can raise them.", "By frequency, 26% of the heat is carried below 20 cm⁻¹, and from there, in steps of 10 cm⁻¹, the shares are 14, 16, 15, 10, 4, 4, 6 and 3%, with 3% above 100. By branch, counted from the lowest at each wavevector, the first 6 carry 25, 20, 31, 4, 2 and 1%, and the other 18 together 16%.", "These are the 8 modes with the largest shares of the heat on this mesh of 1,377 wavevectors, each with its number of equivalent wavevectors, its frequency, speed and lifetime, and their joint share: branch 3 at q = (1/9, 0, 0), ×4, 17 cm⁻¹, 3.2 km/s, 34 ps, 6.4%; branch 1 at q = (1/9, 0, 1/17), ×8, 13 cm⁻¹, 1.8 km/s, 45 ps, 4.3%; branch 3 at q = (0, 0, 1/17), ×2, 15 cm⁻¹, 3.2 km/s, 44 ps, 3.6%; branch 3 at q = (1/9, 0, 1/17), ×8, 24 cm⁻¹, 3.4 km/s, 6.8 ps, 2.2%; branch 3 at q = (1/9, 1/9, 0), ×4, 28 cm⁻¹, 3.7 km/s, 10 ps, 2.1%; branch 2 at q = (1/9, 0, 0), ×4, 13 cm⁻¹, 2.5 km/s, 17 ps, 1.9%; branch 3 at q = (2/9, 1/9, 1/17), ×16, 43 cm⁻¹, 3.2 km/s, 3.9 ps, 1.8%; branch 1 at q = (1/9, 0, 0), ×4, 11 cm⁻¹, 2.2 km/s, 20 ps, 1.7%. The modes nearest Γ also stand for the longer waves that the mesh misses, so their shares, and those of the lowest frequencies, depend on the mesh.", "It would be 13% higher without four-phonon scattering, the same with one isotope of each element, and the same by relaxation times, which treat every collision as resisting the flow. Tunnelling between modes gives 18% of it, or 0.13 W/(m K), which is left out of the shares of the heat above. Our own correction for the longest sound waves, which phono3py's mesh samples poorly, gives 10% of the conductivity. In grains of 100 nm, whose walls scatter every phonon, it is 0.60 W/(m K), or 86% as much. Of the heat in those grains, tunnelling aside, half is carried below 41 cm⁻¹ and nine tenths below 87, and the lowest three branches carry 72%. With the bulk crystal's tunnelling, the conductivity within such a grain is 0.62 W/(m K) along a, 0.62 along b and 0.57 along c. Tunnelling isn't calculated again for the mean values without four-phonon scattering, with one isotope of each element and in grains, but is held at 0.13 W/(m K).", "By the fitted force constants, the lowest optical mode at Γ is 63 cm⁻¹, moving the atoms mostly along c, with 100% of its kinetic energy on Se (55% on Se2 and 45% on Se1); and the lowest mode of the waves that double the cell, at M, is 33 cm⁻¹, moving the atoms mostly perpendicular to c, with 73% of its kinetic energy on Ba and 27% on Se (27% on Se2). Under 40 cm⁻¹ the fit can be off by tens of cm⁻¹, and can hide a weak instability.", "At 600 K its phonons are strongly damped. Heat then also shifts their frequencies, which is left out, and can change the value by a third or more.", "A separate calculation of its harmonic spectrum, by frozen waves, found no imaginary mode at its own wavevectors.", "The remaining notes are on the crystal's structure and ground state.", "Learned potentials relaxed some other structures of this formula and put them higher, and DFT didn't calculate them, so one may still be lower."]}, "run_times": {"this_property": ["Drawing of randomly displaced supercells: 1 s on 4 vCPUs (AMD EPYC).", "r²SCAN+rVV10 single point, 126 runs: from 7 s (24 atoms, 12 k-points) to 24 s (40 atoms, 12 k-points) on 16 vCPUs (AMD EPYC), summing to 27 min.", "r²SCAN+rVV10 single point, 18 runs (24 atoms): from 17 s (2×2×2 k-mesh) to 22 s (8 k-points) on 4 vCPUs (AMD EPYC), summing to 5.9 min.", "r²SCAN DFPT permittivity and Born charges with their ground state (8 atoms, 90 k-points, further k-points of its own for the field's response): 27 s on 16 vCPUs (AMD EPYC).", "phono3py and FourPhonon, phonon Boltzmann transport with three-phonon scattering and randomly sampled four-phonon processes, after a fit of force constants to given forces (8 atoms, 1,377 three-phonon q-points): 3.7 min on 16 vCPUs (AMD EPYC).", "Together these used 8.7 vCPU-hours."]}}